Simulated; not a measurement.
{"step": "Ga–H → bare Ga + H in a nearby bond", "site": "a dangling bond on Ga, backed by two As and one O", "place": "0.8 Å into the GaAs from interface 1, the upper cation-terminated (001) face of GaAs under Al₂O₃", "stack": "Al₂O₃ on Ga-terminated GaAs(001)", "series": ["H that leaves one passivated site, to end in a nearby bond (at H115, a dangling bond on Ga, backed by two As and one O) in a stack of Al₂O₃ on Ga-terminated GaAs(001), by the charge", "the step X–H → bare X + H in a nearby bond (X is the site's own atom), at the dangling bonds in a stack of Al₂O₃ on Ga-terminated GaAs(001)"], "model": "The clean cell has 257 atoms and is 11.3 × 11.3 Å in the plane. It repeats 18 Å of GaAs and 13 Å of amorphous Al₂O₃, with no vacuum. The cell is a periodic stack of 18 Å of GaAs(001), at its own r²SCAN lattice in the plane, and 13 Å of amorphous Al₂O₃, of about 3.2 g/cm³. The channel's two faces have 31 Ga–O and 2 Ga–H bonds. The film has just enough oxygen to close every shell. The learned potentials NEP89 and PET-MAD melted the film and cooled it over about 140 ps, with restraints that kept the faces' chosen bonds, the layers and a small dipole, and kept it from crystallising. It was chosen from several such quenches for a clean gap and a weak field in the channel, in r²SCAN. r²SCAN made and undid 24 defects in it, to let it settle, and relaxed its atoms and its period. A real interface has many local structures, and this is only one model.", "method": "Plane-wave PAW DFT in our DFT code, with waves that fade out about a cutoff of 510 eV and end at 561, the one k-point (¼, ¼, ¼) and 0.01 eV of Gaussian smearing. A model of springs sketched routes for this step, with its possible partners and the sides from which they meet. A learned potential followed those, and proposed 3 routes. The meta-GGA r²SCAN took a single point at each one's top, and relaxed the ends of each, with all atoms free in a fixed lattice. It ran a climbing-image nudged elastic band of five inner images on 1 of them. The screened hybrid HSE06 then relaxed that route's ends and band again. The values in the double range-separated hybrid HISS are single points on HSE06's structures. The values in the GGA RPBE are single points on r²SCAN's structures. The periodic images of each stage's fitted dipole are removed by this study's own model of layered dielectrics. Every functional's start, top and end were solved with a search for lower electronic states. This is one step at one site of one model, and another mechanism can be lower. The energies have no vibrations, tunnelling or temperature.", "known_errors": "Against 10 measured activation energies of H₂'s reaction with dangling bonds and of the H's loss, with zero-point terms, HSE06 was 0.35 eV off on average (16% of their size). That missed our marks, but beat predicting no change between like cases. The others' mean misses were: HISS 0.36 eV (17%), r²SCAN 0.39 eV (18%). At the Si and Ge of a channel, its barriers counted from H₂ in the gas were on average 0.33 eV too low (21%), and its energies to free an H atom 0.48 eV too high (18%). Some of the measured barriers count from H₂ dissolved in the oxide, which could move that first error by 0.1 eV (6%) either way. Those are all in Si, SiGe, SiC or SiO₂, and no other material's, passivant's or step's energy was checked. In 162 cases drawn at random, a wider search from another seed found a top over 0.1 eV lower in r²SCAN for 11, by up to 1.05 eV (65% of its barrier). In 124 cases, VASP's r²SCAN barrier on the same structures differed by 0.01 eV on average (0.9%).", "notes": ["In HSE06 and r²SCAN H258 ends on As92 alone, and not midway in a bond.", "In HSE06 and r²SCAN the top still has the end's bonds unstretched. They change between other images, where a top of their own wasn't climbed, and could be higher.", "In HSE06 the path passes a well of at least 0.26 eV, so it is more than one step, and only one of its tops was climbed."], "conventions": "The reaction energy is the end's less the start's. Each is this route's own local minimum, with the reactants or the products side by side, and their lowest form can lie well under it. Atoms keep their numbers in the clean stack, but for added ones and the site's own H, which follow those, and z runs across the layers. Each near atom is given in one periodic image, so a bond may cross the cell's edge. An IAO charge is an atom's charge in our DFT code's intrinsic atomic orbitals.", "bonds_in_HSE06": {"broken": ["As92–Ga100", "Ga103–H258"], "formed": ["As92–H258"]}, "barrier_eV": {"HSE06": 2.14, "HISS": 2.3, "r²SCAN": 2.15, "RPBE": 1.97}, "reverse_barrier_eV": {"HSE06": 0.68, "HISS": 0.72, "r²SCAN": 0.69, "RPBE": 0.64}, "reaction_energy_eV": {"HSE06": 1.46, "HISS": 1.58, "r²SCAN": 1.46, "RPBE": 1.33}, "agreement_of_the_functionals": {"spread_of_the_barrier": "0.33 eV, or 15% of HSE06's barrier", "all_give_the_reaction_energy_one_sign": true}, "paths": {"HSE06": {"distance_along_it_angstrom": [0.0, 1.02, 2.04, 2.84, 3.8, 4.6, 5.32], "uncorrected_energy_eV": [0.0, 0.63, 1.83, 1.57, 2.14, 1.59, 1.46], "lengths_angstrom": {"As92–Ga100": [2.64, 2.63, 2.59, 2.66, 3.17, 3.56, 3.52], "As92–H258": [3.41, 2.64, 1.8, 1.54, 1.5, 1.51, 1.51], "Ga100–H258": [4.53, 3.57, 3.16, 3.05, 2.42, 2.12, 2.11], "Ga103–H258": [1.58, 1.54, 1.67, 1.9, 2.24, 2.89, 3.4]}}, "r²SCAN": {"distance_along_it_angstrom": [0.0, 0.93, 2.07, 2.78, 3.83, 4.52, 5.32], "uncorrected_energy_eV": [0.0, 0.51, 1.7, 1.5, 2.15, 1.66, 1.46], "lengths_angstrom": {"As92–Ga100": [2.64, 2.62, 2.58, 2.64, 3.15, 3.5, 3.49], "As92–H258": [3.41, 2.71, 1.76, 1.55, 1.5, 1.51, 1.51], "Ga100–H258": [4.53, 3.65, 3.2, 3.13, 2.42, 2.11, 2.08], "Ga103–H258": [1.57, 1.54, 1.69, 1.86, 2.24, 2.79, 3.38]}}}, "hydrogen's_vibrations_in_r²SCAN": {"moving_atoms_with_all_others_held": ["H258"], "harmonic_modes_per_cm": {"start": [609, 691, 1810], "top": ["335i", 484, 2162], "end": [494, 597, 2114]}, "zero_point_energy_to_add_eV": {"barrier": {"H": -0.029, "D": -0.02}, "reverse_barrier": {"H": -0.035, "D": -0.025}, "reaction_energy": {"H": 0.006, "D": 0.004}}}, "rates": {"about": "Estimates as (kT/h) exp(−barrier/kT), with any zero-point term above, and with no entropy or tunnelling. They are for atoms that already lie as at that end, so the supply of a reactant isn't in them. A barrier under 0.15 eV has none, nor has a path with no top between its ends, or an end that is held or that lies over a dip. The isotope ratio is from the harmonic partition functions of the modes above. An error of 0.1 eV is a factor of 18 at 125 °C, and of 6 at 400 °C.", "forward at 125 °C": {"log10_per_second": {"HSE06": -13.8, "HISS": -15.8, "r²SCAN": -13.9, "RPBE": -11.7}, "spread_in_decades": 4.1, "rate_over_that_with_D_for_every_moving_H": 1.4}, "forward at 400 °C": {"log10_per_second": {"HSE06": -2.7, "HISS": -3.9, "r²SCAN": -2.7, "RPBE": -1.4}, "spread_in_decades": 2.5, "rate_over_that_with_D_for_every_moving_H": 1.4}, "reverse at 125 °C": {"log10_per_second": {"HSE06": 4.8, "HISS": 4.2, "r²SCAN": 4.6, "RPBE": 5.3}, "spread_in_decades": 1.1, "rate_over_that_with_D_for_every_moving_H": 1.5}, "reverse at 400 °C": {"log10_per_second": {"HSE06": 8.3, "HISS": 8.0, "r²SCAN": 8.2, "RPBE": 8.6}, "spread_in_decades": 0.6, "rate_over_that_with_D_for_every_moving_H": 1.4}}, "electrons_in_HSE06": {"gap of GaAs, eV": 1.25, "start": {"iao_charges": {"H258": -0.15, "Ga103": 0.43, "As92": -0.12, "Ga100": 0.82}}, "top": {"iao_charges": {"H258": 0.07, "Ga103": 0.17, "As92": -0.13, "Ga100": 0.89}, "localised orbitals over the valence edge of GaAs": [{"eV": -0.2, "spin": "both", "filling": 1.0, "largest_shares": {"As93": 0.12, "As92": 0.1, "Ga103": 0.08, "H258": 0.04}}, {"eV": 0.09, "spin": "both", "filling": 1.0, "largest_shares": {"Ga103": 0.27, "As92": 0.18, "As93": 0.08}}]}, "end": {"iao_charges": {"H258": -0.04, "Ga103": 0.14, "As92": 0.08, "Ga100": 0.92}, "localised orbitals over the valence edge of GaAs": [{"eV": 0.05, "spin": "both", "filling": 1.0, "largest_shares": {"Ga103": 0.32, "As93": 0.11, "As92": 0.09}}]}}, "ends_in_HSE06": {"start": [{"atom": "H258", "bonds_angstrom": {"Ga103": 1.578}}, {"atom": "Ga103", "bonds_angstrom": {"H258": 1.578, "O106": 1.925, "As92": 2.414, "As93": 2.439}, "bond_angles_degrees": [101.1, 101.8, 112.0, 112.2, 114.4, 115.8]}, {"atom": "As92", "bonds_angstrom": {"Ga103": 2.414, "Ga84": 2.415, "Ga87": 2.467, "Ga100": 2.642}, "bond_angles_degrees": [99.1, 105.9, 108.7, 110.8, 112.3, 118.2]}, {"atom": "Ga100", "bonds_angstrom": {"O112": 1.932, "O107": 1.974, "O222": 2.093, "As91": 2.583, "As92": 2.642}}], "end": [{"atom": "H258", "bonds_angstrom": {"As92": 1.512}}, {"atom": "Ga103", "bonds_angstrom": {"O106": 2.162, "As93": 2.579, "As92": 2.596}, "bond_angles_degrees": [84.6, 87.0, 99.5]}, {"atom": "As92", "bonds_angstrom": {"H258": 1.512, "Ga84": 2.411, "Ga87": 2.455, "Ga103": 2.596}, "bond_angles_degrees": [92.3, 101.0, 109.0, 111.5, 116.6, 121.2]}, {"atom": "Ga100", "bonds_angstrom": {"O112": 1.886, "O222": 1.916, "O107": 1.942, "As91": 2.543}, "bond_angles_degrees": [86.1, 88.7, 106.3, 106.6, 130.7, 134.0]}]}, "near_atoms_in_HSE06_angstrom": {"start": {"H258": [1.01, -2.28, 0.94], "As92": [-0.02, 0.17, -1.21], "O112": [0.29, 1.36, 1.54], "Ga103": [1.6, -1.21, -0.06], "Ga100": [-1.38, 1.55, 0.58], "O106": [2.64, 0.13, 0.85], "Al137": [1.79, 0.58, 2.44], "Ga84": [-1.24, -1.33, -2.66], "O107": [-3.12, 0.65, 0.8], "O211": [0.9, -0.98, 3.12], "Ga87": [1.53, 1.58, -2.51], "Al201": [0.0, 2.71, 2.69], "O110": [-1.19, -3.15, 1.9], "O135": [-2.14, -0.44, 3.18], "As91": [-2.44, 2.93, -1.33], "O222": [-1.7, 2.95, 2.11], "Al181": [0.36, -2.99, 2.98], "Ga104": [4.18, 0.99, 0.24], "As93": [2.97, -2.59, -1.53], "O113": [0.78, 4.19, 1.59], "Ga98": [-1.64, -4.31, 0.5], "Al172": [-4.25, 1.67, 1.71], "O242": [2.37, -3.25, 2.97], "O109": [-4.18, 3.38, 1.33], "Al215": [-2.9, 4.26, 2.45]}, "top, those over 0.1 Å from the start": {"H258": [0.0, 0.0, 0.0], "As92": [0.08, 0.11, -1.49], "O112": [0.19, 1.39, 1.5], "Ga103": [1.49, -1.65, 0.32], "Ga100": [-1.51, 1.75, 0.71], "Ga84": [-1.28, -1.46, -2.68], "Ga87": [1.69, 1.61, -2.53]}, "end, those over 0.1 Å from the start": {"H258": [-0.74, 0.66, -0.81], "As92": [0.36, -0.17, -1.44], "O112": [0.17, 1.4, 1.5], "Ga103": [1.45, -1.65, 0.39], "Ga100": [-1.55, 1.75, 0.81], "Ga84": [-1.22, -1.43, -2.77], "Ga87": [1.64, 1.57, -2.61], "O222": [-1.71, 3.04, 2.22], "Ga104": [4.1, 0.93, 0.25], "Al172": [-4.36, 1.69, 1.73]}}, "in_a_second_code_eV": {"about": "r²SCAN single points on the same structures, over the start and uncorrected.", "VASP 6.6.1": {"top": 2.14, "end": 1.46}, "our DFT code": {"top": 2.15, "end": 1.46}}, "run_times": ["r²SCAN relaxation in our DFT code (257 atoms): 99 s on 16 vCPUs (AMD EPYC).", "r²SCAN single point with a search for lower states in our DFT code (257 atoms): 109 s on 32 vCPUs (AMD EPYC).", "searches for saddles and their ends with a learned potential, and not DFT (257 atoms): 28 s on one shared H100.", "r²SCAN single point in our DFT code, 3 runs (257 atoms): 67 to 366 s each on 16 vCPUs (AMD EPYC, Intel Xeon).", "r²SCAN relaxation of a reaction's end in our DFT code, 6 runs (257 atoms): 103 to 1,602 s each on 16 vCPUs (AMD EPYC, Intel Xeon, Intel Xeon Platinum 8488C).", "r²SCAN elastic band in our DFT code (257 atoms): 662 s on 32 vCPUs (Intel Xeon).", "r²SCAN single point with a search for lower states in our DFT code, 3 runs (257 atoms): 16 to 27 s each on one H100.", "HSE06 relaxation in our DFT code (257 atoms): 25 s on one H200.", "HSE06 single point with a search for lower states in our DFT code (257 atoms): 46 s on one H200.", "HSE06 relaxation of a reaction's end in our DFT code, 2 runs (257 atoms): 16 to 17 s each on one H100.", "HSE06 elastic band in our DFT code (257 atoms): 115 s on one H100.", "HSE06 single point with a search for lower states in our DFT code, 3 runs (257 atoms): 51 to 66 s each on one H100.", "HISS single point with a search for lower states in our DFT code, 3 runs (257 atoms): 66 to 82 s each on one H100.", "HISS single point with a search for lower states in our DFT code (257 atoms): 120 s on one H200.", "RPBE single point with a search for lower states in our DFT code, 3 runs (257 atoms): 15 to 17 s each on one H100.", "RPBE single point with a search for lower states in our DFT code (257 atoms): 240 s on 32 vCPUs (Intel Xeon).", "r²SCAN displacements of hydrogen in our DFT code, 3 runs (257 atoms): 519 to 603 s each on 16 vCPUs (AMD EPYC, Intel Xeon, Intel Xeon Platinum 8488C)."]}